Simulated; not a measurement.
{"formula": "CuGaS2", "space_group": "I-42d", "property": "relaxed structure and ground state", "method": {"name": "rVV10", "program": "VASP 6.6.1", "in_general": "The crystal is relaxed with density functional theory in VASP, a plane-wave PAW code, using rVV10, a nonlocal van der Waals functional, with spin. DFT starts from a learned potential's guess (PET-MAD or PET-OMat) where that lies near the starting structure, and from the starting structure too where the guess goes far. A few collinear magnetic orders are tried wherever a moment survives, and the relaxation keeps the starting symmetry unless such an order lowers it. All this is at 0 K, for perfectly ordered crystals, without zero-point energy, spin–orbit coupling or a Hubbard U. VASP gives the energies, forces and stresses, and our own optimiser moves the atoms and the cell, with the stress corrected for the finite cutoff."}, "structure": {"cell": {"a": 5.399, "c": 10.685}, "sites": [["Cu", "4a", 0, 0, 0], ["Ga", "4b", 0, 0, 0.5], ["S", "8d", 0.2482, 0.25, 0.125]], "relaxed_in": "rVV10", "starting_structure": "a measured one from the Crystallography Open Database", "before_relaxation": {"space_group": "I-42d", "cell": {"a": 5.347, "c": 10.474}, "sites": [["Cu", "4a", 0, 0, 0], ["Ga", "4b", 0, 0, 0.5], ["S", "8d", 0.2538, 0.25, 0.125]]}}, "values": {"volume_Å3_per_atom": 19.46, "density_g_per_cm3": 4.21, "formation_energy_eV_per_atom": -0.612, "band_gap_eV": 0.45, "least_direct_gap_eV": 0.45, "magnetic_order": "none"}, "measured": ["Measured at an unlisted temperature: a = 5.347 Å and c = 10.474 Å (Abrahams and Bernstein, The Journal of Chemical Physics, 1973; COD 9009886). The relaxed volume is 4.0% larger. In the measured cell, the relaxed fractional coordinates put every atom within 0.03 Å of its measured place."], "notes_on_the_results": {"notes": ["Relaxed CuGaS₂: space group I-42d, 8 atoms in the primitive cell, 19.46 Å³ per atom, 4.21 g/cm³", "Neighbours: Cu has 4 S at 2.32 Å [CuS₄ tetrahedron]. Ga has 4 S at 2.34 Å [GaS₄ tetrahedron]. S has 2 Cu at 2.32 Å and 2 Ga at 2.34 Å. The shortest Cu–Cu distance is 3.80 Å, Cu–Ga 3.80 Å and Ga–Ga 3.80 Å.", "Formation energy: −0.612 eV per atom, from fcc Cu (space group Fm-3m), α-Ga (space group Cmce) and orthorhombic S₈ (space group Fddd).", "Magnetism: no moments survive from a start with parallel spins.", "Band gap (rVV10): 0.45 eV, direct, at Γ."]}, "run_times": {"this_calculation": ["VASP, rVV10 single point, 3 runs (8 atoms): from 27 s (32 k-points, spin-polarised, light settings) to 33 s (128 k-points) on 16 vCPUs, summing to 91 s.", "The learned potential PET-OMat, finite-difference Hessian to precondition DFT's relaxation (8 atoms): 9 s on 4 vCPUs (AMD EPYC).", "VASP, rVV10 relaxation (8 atoms, 75 k-points, 3 steps): 71 s on 16 vCPUs (Intel Xeon).", "VASP, rVV10 single point with band energies (8 atoms, 147 k-points, bands at 93 k-points): 66 s on 16 vCPUs (AMD EPYC).", "Together these used 61 vCPU-minutes."]}}